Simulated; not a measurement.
{"formula": "TiMnRu2", "space_group": "P4/mmm", "property": "magnetic ground state among collinear orders", "method": {"name": "r²SCAN", "program": "dft", "known_error": "On metals of V to Ni other than oxides and halides in our tests, it told rightly whether a magnet has a net moment or is an antiferromagnet in 82 of 96, made strong magnets' net moments 14% too large on average, and gave moments to 13 of 22 that have no magnetic order. Its competing phases and elements may have used any of our builds. Put on one zero, their energies agreed within 0.13 meV per atom in nine of ten, but about one magnetic run in fifty ended in another state."}, "notes": ["The moments are spins alone, and a site's is that within a sphere whose radius is about 0.4 of its atom's shortest bond.", "Plain r²SCAN's moments in the antiferromagnetic metals that we tested were about right where the measured ones are large, but 1 to 2 μB too high where those are about 2 μB or less. Plain r²SCAN also gives moments, small or large, to many metals that have no magnetic order."], "caution": "Some of these results are doubtful; see the notes after them.", "structure": {"cell": {"a": 3.05, "c": 6.028}, "sites": [["Ti", "1a", 0, 0, 0], ["Mn", "1b", 0, 0, 0.5], ["Ru", "2h", 0.5, 0.5, 0.2468]], "relaxed_in": "r²SCAN", "starting_structure": "a calculated one from the Alexandria database"}, "values": {"magnetic_order": "antiferromagnetic", "kind_of_order_is_decided_in_this_method": true, "net_moment_μB_per_formula_unit": 0.0, "site_moments_μB": {"Mn": [3.63, -3.63], "Ru": [0.09, -0.09]}, "list_of_orders": [{"order": "the ground state's order (spins opposed in half of the Mn–Mn pairs at 3.06 Å, half at 4.32 Å and all at 6.01 Å)", "energy_meV_per_magnetic_atom": -59}, {"order": "parallel spins", "energy_meV_per_magnetic_atom": 0}, {"order": "spins opposed in half of the Mn–Mn pairs at 3.06 Å, all at 4.32 Å and all at 6.01 Å", "energy_meV_per_magnetic_atom": 14.6}, {"order": "spins opposed in none of the Mn–Mn pairs at 3.06 Å, none at 4.32 Å and all at 6.01 Å", "energy_meV_per_magnetic_atom": 26}, {"order": "spins opposed in all of the Mn–Mn pairs at 3.06 Å, none at 4.32 Å and none at 6.01 Å", "energy_meV_per_magnetic_atom": 78}]}, "ground_state": {"method": "r²SCAN", "program": "dft", "energy_above_hull_meV_per_atom": 31}, "notes_on_the_results": {"notes": ["By their coarse meshes of k-points, the list's energies can be several meV off.", "Spins are opposed in half of the Mn–Mn pairs at 3.05 Å and in half at 4.31 Å. The spins form (112) layers 1.8 Å apart, two up and two down.", "This is the lowest state found from seven collinear starts. The list's distances and energies, per Mn, are from rougher runs with fewer k-points, on the structure relaxed from parallel spins. With the two compared states relaxed and with the full k-points, this state lies 60 meV per Mn below parallel spins. The list leaves out further states, from +74 up."]}}